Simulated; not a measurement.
{"formula": "CoCrTe6", "space_group": "R-3", "property": "orbital make-up of the electronic states", "method": {"name": "r²SCAN, with Löwdin's projections of the states", "program": "our DFT code", "known_error": "In our tests on 61 crystals, our DFT code and VASP agreed within 0.05 eV on a centre and 1 point on a share nine times in ten, but another choice of orbitals often changes a share by 10 to 60% of itself, and typically moves a centre by 0.1 eV, or by 0.3 for an early metal's d and 0.7 for a metal's p."}, "notes": ["Our DFT code projects the states on free atoms' orbitals, made orthogonal by Löwdin's method, and our own script averages over energy, so counts and shares are approximate.", "A shell's centre is the mean energy of the middle 80% of its filled states, over all its element's atoms, and its marks are the means around their 10% and 90% points. Its count includes its share of the bonds, so a formally empty shell has one too.", "Energies are from the Fermi level, and states are counted down to −12 eV, or −17 for Cr 3d, Te 5s and Te 5p. A shell may have gaps between its marks, so its centre is a mean and needn't be a level. Weight in a distant band can pull a mark far out, and the centre too.", "Densities of states are of both spins, and are converged to about 5%, except beside narrow peaks and in dips. Those at the Fermi level are averaged over about 0.1 eV, so beside a steep edge they take in its tail.", "The rest of the states lies in shells that aren't named, such as most elements' outer s, or in no orbital, as between the atoms. Most metals' empty p shells aren't projected on, so their neighbours' counts and shares take in part of that weight.", "These states are calculated without spin–orbit coupling, which would split Te 5p.", "The remaining notes are on the crystal's structure and ground state.", "r²SCAN can give a metal moments that are too large, or that the real one lacks, and can choose the wrong order."], "values": {"filled_shells": {"Co 3d": {"electrons_per_atom": 8.0, "centre_eV": -1.96, "lower_mark_eV": -3.7, "upper_mark_eV": -0.9}, "Cr 3d": {"electrons_per_atom": 4.9, "centre_eV": -2.23, "lower_mark_eV": -4.4, "upper_mark_eV": -1.1}, "Te 5s": {"electrons_per_atom": 1.9, "centre_eV": -11.51, "lower_mark_eV": -13.0, "upper_mark_eV": -7.6}, "Te 5p": {"electrons_per_atom": 4.1, "centre_eV": -3.23, "lower_mark_eV": -5.9, "upper_mark_eV": -0.9}}, "states_at_the_fermi_level_per_eV_per_atom": 0.37, "mean_states_per_eV_per_atom_in_ranges_from_the_fermi_level": {"−1.5 to 0 eV": 0.73, "−0.3 to 0 eV": 0.44, "0 to 0.3 eV": 0.42, "0 to 1.5 eV": 0.64}, "shares_at_the_fermi_level_percent": {"Te 5p": 69, "Co 3d": 14, "Cr 3d": 10, "Te 5s": 4, "the rest": 3}, "states_at_the_fermi_level_per_eV_per_atom_of_its_element": {"Co 3d": 0.4, "Cr 3d": 0.3, "Te 5s": 0.019, "Te 5p": 0.34}}, "structure": {"cell": {"a": 6.732, "c": 15.552}, "sites": [["Co", "3a", 0, 0, 0], ["Cr", "3b", 0, 0, 0.5], ["Te", "18f", 0.0045, 0.3673, 0.42]], "relaxed_in": "r²SCAN", "starting_structure": "a calculated one from the Alexandria database"}, "ground_state": {"method": "r²SCAN", "program": "our DFT code", "energy_above_hull_meV_per_atom": 138, "magnetic_order": "antiferromagnetic"}, "notes_on_the_results": {"notes": ["Within 1.5 eV of the Fermi level the density of states, per eV and atom and averaged over about 0.1 eV, is highest (1.41) at the lower end of that range. Within 1.5 eV of the Fermi level it is lowest (0.35) at +0.05 eV."]}, "run_times": {"this_property": ["Our DFT code, r²SCAN single point with density of states (16 atoms, 144 k-points, 700-point k-mesh for the density of states, spin-polarised): 3.4 min on 16 vCPUs (AMD EPYC)."]}}